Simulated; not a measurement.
{"formula": "YFe(AsO4)2", "space_group": "I-4m2", "property": "effective masses", "method": {"name": "r²SCAN+U without spin–orbit coupling or phonons, as the bare bands' conductivity masses, averaged over each edge's carriers at 300 K", "program": "The DFT code and BoltzTraP2 26.3.1"}, "notes": ["A carrier's mass is the harmonic mean over directions.", "The distance to the next band is the least at one k-point, among the states within 0.1 eV of the edge.", "The masses are averaged over magnetic domains.", "The moments are held in their order, which a real crystal may have lost at 300 K. Another order, even of nearly the same energy, can halve or double a heavy mass.", "These masses can depend strongly on the U, and with the same U two codes differed by a quarter in one of our tests. Real carriers in such a crystal may hop as small polarons, which are left out.", "The remaining notes are on the crystal's structure and ground state.", "In our tests on oxides, the gap in r²SCAN with a U missed measured ones by 0.5 eV on average, and was about as often too wide as too narrow.", "r²SCAN+U can choose the wrong magnetic order, or give one to a crystal that really has none."], "caution": "Some of these results are doubtful; see the notes after them.", "structure": {"cell": {"a": 6.857, "c": 6.149}, "sites": [["Y", "2a", 0, 0, 0], ["Fe", "2c", 0, 0.5, 0.25], ["As", "2b", 0, 0, 0.5], ["As", "2d", 0, 0.5, 0.75], ["O", "8i", 0.1902, 0, 0.6765], ["O", "8i", 0.3214, 0, 0.0631]], "relaxed_in": "r²SCAN+U (U = 2.5 eV on Fe)", "starting_structure": "a calculated one from the Alexandria database"}, "values": {"electron_mass_mₑ": 27, "electron_masses_by_direction_mₑ": {"in the ab plane": 39, "along c": 17}, "electron_density_of_states_mass_mₑ": 16, "effective_density_of_conduction_states_at_300_K_per_cm3": 1.6e+21, "distance_to_the_next_conduction_band_of_its_spin_eV": 0.0, "hole_mass_mₑ": 3.4, "hole_masses_by_direction_mₑ": {"in the ab plane": 2.9, "along c": 5.4}, "hole_density_of_states_mass_mₑ": 5.6, "effective_density_of_valence_states_at_300_K_per_cm3": 3.3e+20, "distance_to_the_next_valence_band_of_its_spin_eV": 0.0}, "ground_state": {"method": "r²SCAN+U", "program": "dft", "energy_above_hull_meV_per_atom": 95, "magnetic_order": "antiferromagnetic"}, "notes_on_the_results": {"notes": ["The magnetic cell is twice as large as the crystal's primitive cell. That folds the bands, so the next band can be the same one, brought from another wavevector."], "on_the_method": {"known_error": "We have no test on magnets or on bands as narrow as its electrons' and holes', whose masses depend strongly on the functional and the U, and whose real carriers often hop as small polarons."}}, "run_times": {"this_property": ["r²SCAN+U single point with band energies, 6 runs (24 atoms, 128 k-points, spin-polarised): from 24 s (bands at 2 k-points) to 2.5 min (bands at 320 k-points) on 16 vCPUs (AMD EPYC), summing to 9.0 min.", "BoltzTraP2, band interpolation and Boltzmann transport (24 atoms, 28 bands, 426 irreducible k-points): 12 s on 4 vCPUs (AMD EPYC).", "Together these used 2.4 vCPU-hours."]}}